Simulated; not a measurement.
{"formula": "CaCu3Sn2", "space_group": "C2/m", "property": "electric field gradients and quadrupole couplings", "method": {"name": "r²SCAN", "program": "dft", "known_error": "In our tests on 74 crystals, 83 quadrupole couplings of various elements lay typically 10% from the measured ones, and within 25% four times in five, though small ones can be far off."}, "notes": ["The gradients are for atoms at rest. Vzz is the tensor's principal value of largest size. A coupling is the size of eQVzz/h, for the isotope's tabulated quadrupole moment Q (Stone, IAEA, INDC(NDS)-0833, 2021). A site's number counts its element's sites in the structure's order.", "Spin–orbit coupling is left out, which can move the gradients at and beside Sn. In our tests it moved some heavy elements' by next to nothing, and Bi's in Bi₂Se₃ by over half."], "caution": "Some of these results are doubtful; see the notes after them.", "structure": {"cell": {"a": 16.482, "b": 4.31, "c": 7.502, "beta": 115.78}, "sites": [["Ca", "4i", 0.1507, 0, 0.0969], ["Cu", "4i", 0.0129, 0, 0.6693], ["Cu", "4i", 0.3003, 0, 0.5301], ["Cu", "4i", 0.4156, 0, 0.3803], ["Sn", "4i", 0.1814, 0, 0.6698], ["Sn", "4i", 0.4706, 0, 0.7875]], "relaxed_in": "r²SCAN", "starting_structure": "a calculated one from the Alexandria database"}, "values": {"sites": {"Ca": {"Vzz_1e21_V_per_m2": -1.42, "asymmetry": 0.28, "isotope": "43Ca", "quadrupole_coupling_size_MHz": 1.4, "highest_NQR_line_MHz": 0.297}, "Cu1": {"Vzz_1e21_V_per_m2": 2.47, "asymmetry": 0.1, "Vzz_axis": "at 65° to its shortest bond (to Cu)", "isotope": "63Cu", "quadrupole_coupling_size_MHz": 13.1, "highest_NQR_line_MHz": 6.58}, "Cu2": {"Vzz_1e21_V_per_m2": 2.11, "asymmetry": 0.25, "Vzz_axis": "at 67° to its shortest bond (to Cu)", "isotope": "63Cu", "quadrupole_coupling_size_MHz": 11.2, "highest_NQR_line_MHz": 5.68}, "Cu3": {"Vzz_1e21_V_per_m2": 2.36, "asymmetry": 0.6, "Vzz_axis": "at 86° to its shortest bond (to Cu)", "isotope": "63Cu", "quadrupole_coupling_size_MHz": 12.6, "highest_NQR_line_MHz": 6.65}, "Sn1": {"Vzz_1e21_V_per_m2": 10.1, "asymmetry": 0.2}, "Sn2": {"Vzz_1e21_V_per_m2": 16.5, "asymmetry": 0.25}}}, "ground_state": {"method": "r²SCAN", "program": "dft", "energy_above_hull_meV_per_atom": 70, "magnetic_order": "none"}, "notes_on_the_results": {"notes": ["By Löwdin's projections, Cu1's d orbitals hold 9.76 electrons, and dxy + dx²−y² − (dxz + dyz)/2 − dz² is −0.04, with z along the axis of Vzz; Cu2's d orbitals hold 9.76 electrons, and dxy + dx²−y² − (dxz + dyz)/2 − dz² is −0.01, with z along the axis of Vzz; Cu3's d orbitals hold 9.76 electrons, and dxy + dx²−y² − (dxz + dyz)/2 − dz² is −0.04, with z along the axis of Vzz. These counts move charge from anions to cations, so they compare only between sites with like neighbours, and to about 0.03 electron. A positive imbalance makes Vzz more positive, but uneven p orbitals, which aren't counted, often outweigh it.", "At Ca, Sn1 and Sn2, a coarser mesh of k-points may change the gradient by up to a quarter, or by 0.04 × 10²¹ V/m² where it is small."]}, "run_times": {"this_property": ["r²SCAN single point with electric field gradients, 2 runs (12 atoms): 25 s (384 k-points) and 51 s (972 k-points) on 16 vCPUs (Intel Xeon).", "r²SCAN single point (12 atoms, 384 k-points): 34 s on 16 vCPUs (Intel Xeon).", "Together these used 29 vCPU-minutes."]}}